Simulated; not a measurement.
{"formula": "Ca2NbN3", "space_group": "Cmc2_1", "property": "refractive index and optical absorption", "method": {"name": "r²SCAN by independent particles, moved to HSE06's gap, without excitons, local fields, phonons or spin–orbit coupling", "program": "dft", "known_error": "In our tests on 54 crystals with direct gaps over 1.2 eV, it missed the refractive index measured below the gap by 3% on average, while Abbe numbers were about a quarter too high, and absorption near the edge was often only half the measured."}, "notes": ["The onsets share the error of HSE06's gap. In our tests on 150 semiconductors to which it gave 1 to 4 eV, HSE06 missed the measured gap by 0.3 eV on average, and was up to about 1 eV too narrow in ionic ones.", "Coordinates of k are in the reciprocal axes of the conventional cell.", "The remaining notes are on the crystal's structure and ground state.", "The gap in r²SCAN is typically 20 to 30% too narrow, by our tests."], "caution": "The crystal's structure or ground state is in some doubt; see the notes after the results.", "structure": {"cell": {"a": 11.351, "b": 6.727, "c": 5.075}, "sites": [["Ca", "8b", 0.1645, 0.1638, 0], ["Nb", "4a", 0, 0.3402, 0.5336], ["N", "4a", 0, 0.3727, 0.9187], ["N", "8b", 0.1426, 0.191, 0.4792]], "relaxed_in": "r²SCAN", "starting_structure": "a guess, made by putting other elements into a known structure and scaling its cell"}, "values": {"refractive_index_at_long_wavelengths": 2.31, "electronic_permittivity": 5.35, "refractive_index_at_589_nm": 2.42, "refractive_index_at_589_nm_by_polarisation": {"along a": 2.47, "along b": 2.39, "along c": 2.39}, "birefringence_at_long_wavelengths": 0.072, "birefringence_at_589_nm": 0.075, "abbe_number": 17, "onset_of_direct_absorption_at_1_per_μm_eV": 4.02, "onset_above_band_gap_eV": 0.15, "onset_of_direct_absorption_at_10_per_μm_eV": 4.25, "direct_absorption_at_589_nm_per_μm": 0, "efficiency_of_an_ideal_solar_cell_0.5_μm_thick_by_direct_absorption_percent": 0.0}, "ground_state": {"method": "r²SCAN", "program": "dft", "energy_above_hull_meV_per_atom": 0, "magnetic_order": "none"}, "notes_on_the_results": {"notes": ["Every transition is moved up by 0.76 eV, which makes the least direct gap 3.91 eV, as in HSE06. The band gap in HSE06 is 3.88 eV, and without phonons nothing is absorbed between the two.", "The transition across r²SCAN's least direct gap, at a point near k = (0, 0.67, 0), is weak: its Kane energy 2|p|²/m is 0.01 eV, as a mean over polarisations (0.04 along a, 0.00 along b and 0.00 along c). The first transition at that point whose mean Kane energy is 1 eV or more lies 0.70 eV higher.", "The polarisations' onsets lie close together: their spread, from where one reaches 1 per μm to where all do, is 0.05 eV.", "Up to 11 eV, the mean ε₂, smoothed by 0.1 eV, has peaks of 8.9 at 5.7 eV and 6.3 at 7.7 eV.", "The remaining notes are on the crystal's structure and ground state.", "The crystal's relaxation moved far from the starting structure."]}, "run_times": {"this_property": ["HSE06 single point with band energies (12 atoms, 36 k-points, bands at 6 k-points): 16 s on 16 vCPUs (AMD EPYC).", "r²SCAN single point with independent-particle optics (12 atoms, 96 k-points, 48-point k-mesh for the optics, 119 bands, k·p interpolation between the k-points): 54 s on 4 vCPUs (Intel Xeon).", "r²SCAN single point with independent-particle optics (12 atoms, 96 k-points, 1 k-point for the optics, 51 empty bands): 22 s on 4 vCPUs (Intel Xeon).", "Together these used 9.3 vCPU-minutes."]}}